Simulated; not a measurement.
{"formula": "LaNiCuZn2", "space_group": "Imm2", "property": "optical response and colour of a metal", "method": {"name": "r²SCAN", "program": "dft", "known_error": "In our tests on 21 metals, its reflectance near 633 nm missed the measured one by 4 percentage points in the median, but by 19 to 28 in copper, TiN and AuAl₂, and in an earlier test by 38 in VN."}, "notes": ["The spectrum is that of independent particles, without local fields or spin–orbit coupling. The free electrons' damping isn't calculated, but taken as 0.1 eV. The transitions between bands are smeared by 0.1 eV, and their lifetimes, which would smooth peaks and dips, are left out.", "A reflectance is a flat surface's at normal incidence, and the colour is that of its mirror reflection in daylight. They and ε are means over polarisations. The film is free-standing and has that mean ε, and the sunlight is AM1.5G. The sphere is far smaller than the wavelength, and a value for a range is a mean over photon energy.", "r²SCAN puts the filled d bands of Cu too high, so any transitions from them begin too low, in a true metal by some tenths of an eV. r²SCAN misplaces the f levels of La, so the transitions from or to them are unreliable.", "The lowest plasmon is taken as the first energy at which ε₁ rises through zero with an ε₂ under 2, or under 5 if that zero is sharp. The strongest peak of energy loss can lie far higher. Over 8 eV ε₁ often grazes zero, so the plasmon can be many eV wide, and another zero could have counted. Its energy hasn't been tested against measurement."], "structure": {"cell": {"a": 4.001, "b": 4.121, "c": 10.648}, "sites": [["La", "2a", 0, 0, 0], ["Ni", "2a", 0, 0, 0.3977], ["Cu", "2b", 0, 0.5, 0.2661], ["Zn", "2a", 0, 0, 0.6275], ["Zn", "2b", 0, 0.5, 0.7639]], "relaxed_in": "r²SCAN", "starting_structure": "a calculated one from the Alexandria database"}, "values": {"unscreened_plasma_energy_of_free_electrons_eV": 4.98, "least_unscreened_plasma_energy_over_polarisations_eV": 3.52, "polarisation_of_plasmon_and_onset": "along b", "lowest_plasmon_eV": 12.41, "interband_onset_eV": null, "reflectance_percent": {"450 nm": 61, "550 nm": 64, "633 nm": 67, "650 nm": 67}, "permittivity_at_633_nm": {"ε1": -11, "ε2": 17}, "interband_ε2": {"0.5 eV": 102, "0.75 eV": 85, "1 eV": 50, "1.25 eV": 26, "1.5 eV": 21, "2 eV": 16, "3 eV": 9.1, "5 eV": 4.4}, "plasmonic_quality_−ε1/ε2_at_633_nm": 0.67, "colour_CIELAB": {"L*": 84, "a*": 2, "b*": 3, "C*": 3}, "sunlight_absorbed_by_an_opaque_piece_percent": 29, "daylight_through_a_10_nm_film_percent": 27, "width_of_hyperbolic_range_eV": 0.0, "absorption_of_a_small_sphere_in_water_um2_per_um3": {"400 to 700 nm": 19, "700 to 1350 nm": 3.9}, "mean_interband_ε2_from_800_to_2500_nm": 54}, "ground_state": {"method": "r²SCAN", "program": "dft", "energy_above_hull_meV_per_atom": 88, "magnetic_order": "none"}, "notes_on_the_results": {"notes": ["The free electrons' plasma energy is 4.98 eV (5.5 along a, 5.6 along b and 3.5 along c). The plasmon is given for light polarised along b, where the crystal conducts best. With the transitions between bands, the lowest plasmon lies at 12.41 eV, where that polarisation's ε₁ rises through zero and ε₂, with the free electrons' part, is 0.87.", "For light polarised along b, the ε₂ of the transitions between bands is already over 1 at 0.3 eV, the lowest energy that is looked at, so no onset is given. A clear window, in which it stays under 1 just above the plasmon, is looked for only where the plasmon lies under 5 eV.", "The absorption of a small sphere of it in water has no strong, clear peak between 0.5 and 5 eV, but rises to 110 μm² per μm³ by 5 eV. The sphere's plasmon needs ε₁ near −3.5 and a small ε₂.", "From 0.3 eV, the lowest energy that is looked at, to 0.47 eV, ε₁ is negative for one polarisation and positive for another. But to count as hyperbolic it has to be larger in size than ε₂ in both, and no such range is 0.05 eV wide. Within that stretch it comes nearest at 0.36 eV, where ε is −163 + 155i along a, −155 + 157i along b and 19 + 166i along c."]}, "run_times": {"this_property": ["r²SCAN single point with independent-particle optics (5 atoms, 768 k-points, 384-point k-mesh for the optics, 82 bands, k·p interpolation between the k-points): 82 s on 4 vCPUs (AMD EPYC)."]}}